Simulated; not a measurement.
{"subject": "Diffusion of one Hf adatom on Al(111)", "series": ["Adatoms on Al(111), in which the adatom changes", "Hf adatoms on metals' close-packed faces, in which the substrate's metal changes"], "substrate": "The cell has Al₆₄ and one adatom, in 11.28 × 11.28 Å at 60°, and is 22.4 Å high. It was cut from the fcc crystal (a = 3.990 Å in r²SCAN+rVV10), with close-packed rows along x, and its lowest 32 atoms are held. The clean slab was relaxed in each semilocal method, also from one random shake, which found nothing lower by over 0.02 eV. No other reconstruction was tried, whatever the real face does.", "method": {"r²SCAN+rVV10": "Plane-wave PAW in the DFT code, with a cutoff of 450 eV (the middle of a smooth one), 3 × 3 k-points centred on Γ, Gaussian smearing of 0.15 eV extrapolated to zero, and a dipole correction. Spin is collinear, with a free moment. Each site and saddle is converged to 0.03 eV/Å on DFT's own forces, and each saddle's DFT curvature along its path is negative or nearly zero, unless a doubt says otherwise. Forces had an SCF tolerance of 1e-6 eV an atom, which is looser than the default. Each energy had the default, and the program's search for lower electronic states.", "PBEsol": "Converged in the same way at its own lattice constant (+0.6%), with a cutoff of 420 eV. Its points began at r²SCAN+rVV10's, and it had no search of its own for other sites or paths.", "RPBE": "Converged in the same way at its own lattice constant (+1.9%), with a cutoff of 420 eV. Its points began at r²SCAN+rVV10's, and it had no search of its own for other sites or paths.", "search": "The learned potential PET-MAD-S v1.6.0, corrected to this case's 22 r²SCAN+rVV10 points, proposed the structures. From 6 unlike places it found 2 sites and traced 2 paths between sites, and 1 exchange with one surface atom, of which DFT followed the lowest if it came within about 0.6 eV of the hops. Every energy here is DFT's, but which sites a saddle joins, and the stability of each point in other directions, rest on that corrected potential. An exchange that DFT didn't follow can still end far below the adatom's lowest site.", "left_out": "The energies have no zero-point or thermal part, and no spin–orbit coupling. The cell is neutral, and the surface has no defects but those named."}, "known_errors": ["Against 87 measured barriers on flat faces, mostly of metals, r²SCAN+rVV10's median error is 26% (0.08 eV), more often too high than too low, which misses our mark of 20%. Between cases that share an adatom or a substrate and differ by over 0.1 eV, it has the right order in 169 of 186 pairs, with a mean error of 47% of the mean difference. The measurements have errors too, and those of different laboratories sometimes differ severalfold. On the 67 that all three have, the median errors are 25% in r²SCAN+rVV10, 26% in PBEsol and 19% in RPBE.", "Against 26 measured adsorption energies of metal atoms, nearly all on metals, r²SCAN+rVV10's median error is 26% (0.53 eV; always guessing the measured median gives 15%), and it binds too strongly in 21. That misses our mark of 10%.", "A harder search from other starts, begun on another potential, was made for 24 random cases of this sort. It changed none of 31 barriers by over 0.03 eV, and 2 more had a value in only one of the searches. Rearranged structures are only met by chance, and it met one over 0.1 eV below the usual search's lowest in 1 of those cases. In one its lowest site was 1.6 eV (20%) higher.", "In 15 random cases on flat metals, two more layers with a finer k-mesh and more vacuum changed barriers by a mean of 0.01 eV (2% of their mean size) and at most 0.03 eV, and adsorption energies by a mean of 0.04 eV (1% or less of their mean size) and at most 0.14 eV. In 1 case the larger cell gave no barrier. In one more the two cells' lowest sites were unlike structures, 2.8 eV apart.", "In 11 random cases on flat metals, a wider cell changed barriers by a mean of 0.01 eV (3% of their mean size) and at most 0.07 eV, and adsorption energies by a mean of 0.04 eV (1% of their mean size) and at most 0.11 eV. In one more the two cells' lowest sites were unlike structures, 1.1 eV apart."], "meanings": "An adsorption energy is from the clean slab and the free atom, and is negative where the atom binds. A barrier for hopping is the highest saddle on the lowest route that was found from the adatom's lowest site to a copy of it, less that site's energy. A structure counts as rearranged, and not as a site, if an atom of the slab has left its place, or if the adatom lies over 2 Å below where it would touch the slab from above (by covalent radii).", "energies_eV": {"barrier for hopping, in the easiest direction": {"r²SCAN+rVV10": 0.111, "PBEsol": 0.099, "RPBE": 0.064}, "adsorption energy": {"r²SCAN+rVV10": -4.074, "PBEsol": -4.624, "RPBE": -3.646}}, "agreement_between_methods": ["The barrier for hopping spans 0.047 eV among these 3 methods, or 51% of their mean size.", "The adsorption energy spans 0.978 eV among these 3 methods, or 24% of their mean size.", "They agree on the sign of each energy that more than one of them gives."], "rates_per_second": {"about": "At 25, 100, 250 and 400 °C, for crossing one copy of that saddle from the site that its barrier counts from, by transition-state theory with no tunnelling or recrossing. Every method takes r²SCAN+rVV10's prefactors, which treat the adatom alone, on a held slab, as a quantum harmonic oscillator. The prefactors haven't been checked against measurements, and an error of 0.1 eV in a barrier changes a rate 49-fold at 25 °C and 5.6-fold at 400 °C.", "hopping, in the easiest direction": {"prefactor": "1.2e12, 1.2e12, 1.2e12, 1.2e12 (from vibrations of 1.4, 1.4 and 4.6 THz at the site, and 1.9 and 4.0 THz across the saddle)", "note": "The barrier is under 3 kT from 25 °C in RPBE, and from 250 °C in r²SCAN+rVV10 and PBEsol. The motion is then no longer by separate hops, and the rate is only a scale.", "r²SCAN+rVV10": "1.6e10, 3.7e10, 9.9e10, 1.7e11", "PBEsol": "2.5e10, 5.4e10, 1.3e11, 2.1e11", "RPBE": "9.7e10, 1.6e11, 2.8e11, 3.9e11", "fastest_over_slowest": "6.2, 4.3, 2.8, 2.2"}}, "routes_in_r²SCAN+rVV10": {"barrier for hopping, in the easiest direction": "Routes of this height span the whole plane. On the corrected potential one of them has 2 moves, of 1.4 and 1.4 Å, and advances by (-1.4, 2.4) Å."}, "sites_and_saddles_in_r²SCAN+rVV10": {"lowest site": {"nearest_neighbours_A": "1 Al at 2.46", "height_over_the_clean_slab's_outermost_atom_A": 1.72, "most_displaced_atom_of_the_slab": "Al, by 0.74 Å", "adatom's_Hirshfeld_moment_muB": 0.0, "change_in_the_work_function_eV": -0.43, "atoms_around_the_adatom_A": "Hf 0.00 0.00 0.00; Al 0.00 0.00 -2.46; Al 2.72 0.00 -1.51; Al 1.36 2.36 -1.51; Al 1.36 -2.36 -1.51; Al -1.36 2.36 -1.51; Al -1.37 -2.36 -1.51; Al -2.73 0.00 -1.51"}, "saddle of the hop": {"energy_over_the_lowest_site_eV": 0.111, "place": "0.6 Å from a bridge", "nearest_neighbours_A": "1 Al at 2.55, 1 Al at 2.74, 1 Al at 2.78", "height_over_the_clean_slab's_outermost_atom_A": 1.87, "most_displaced_atom_of_the_slab": "Al, by 0.45 Å", "adatom's_Hirshfeld_moment_muB": 0.06, "cell's_moment_muB": 0.07, "change_in_the_work_function_eV": -0.51, "adatom's_rough_share_of_the_motion_along_the_path": 0.57, "atoms_around_the_adatom_A": "Hf 0.00 0.00 0.00; Al -0.93 0.69 -2.27; Al 0.71 -1.92 -1.82; Al 2.07 0.54 -1.78; Al -2.06 -1.76 -1.59; Al 0.61 2.91 -1.65; Al -3.63 0.59 -1.83; Al -2.20 3.06 -1.84"}, "other site 1": {"energy_over_the_lowest_site_eV": 0.081, "place": "a bridge", "nearest_neighbours_A": "2 Al at 2.64, 1 Al at 2.83, 1 Al at 2.97", "height_over_the_clean_slab's_outermost_atom_A": 1.95, "most_displaced_atom_of_the_slab": "Al, by 0.32 Å", "adatom's_Hirshfeld_moment_muB": 0.46, "cell's_moment_muB": 0.59, "change_in_the_work_function_eV": -0.56, "atoms_around_the_adatom_A": "Hf 0.00 0.00 0.00; Al 0.94 1.28 -2.11; Al -0.65 -1.46 -2.10; Al -1.91 1.09 -1.78; Al 2.12 -1.23 -1.67; Al -0.56 3.63 -1.91; Al -3.44 -1.34 -1.91"}}, "clean_surface": {"work_function_eV": {"r²SCAN+rVV10": 4.14, "PBEsol": 4.09, "RPBE": 3.94}}, "free_atom": {"moment_muB": {"r²SCAN+rVV10": 2.0, "PBEsol": 2.0, "RPBE": 2.0}}, "run_times": ["r²SCAN+rVV10 relaxation of a bulk metal in the DFT code (1 atoms): 7 s on 8 vCPUs (AMD EPYC).", "r²SCAN+rVV10 relaxation of a clean slab (64 atoms): 74 s on 16 vCPUs (AMD EPYC).", "search for sites and paths on the learned potential PET-MAD-S v1.6.0 (65 atoms): 229 s on 8 vCPUs (AMD EPYC).", "r²SCAN+rVV10 single points that steer the search in the DFT code, 6 runs (65 atoms): 100 to 330 s each on 16 vCPUs (AMD EPYC, AMD EPYC 9755, Intel Xeon).", "search for sites and paths on the learned potential PET-MAD-S v1.6.0, corrected to the DFT points so far, 3 runs (65 atoms): 168 to 417 s each on 8 vCPUs (AMD EPYC, Intel Xeon).", "r²SCAN+rVV10 points that settle a minimum, and its search for lower states, in the DFT code, 2 runs (65 atoms): 158 to 225 s each on 16 vCPUs (AMD EPYC).", "r²SCAN+rVV10 points that settle a saddle, and its search for lower states, in the DFT code (65 atoms): 941 s on 16 vCPUs (Intel Xeon).", "r²SCAN+rVV10 single point of a clean slab, with the search for lower states, in the DFT code (64 atoms): 85 s on 16 vCPUs (AMD EPYC).", "r²SCAN+rVV10 states of a free atom in the DFT code (1 atoms): 61 s on 8 vCPUs (AMD EPYC).", "r²SCAN+rVV10 single points for the adatom's vibrations in the DFT code, 2 runs (65 atoms): 77 to 793 s each on 16 vCPUs (AMD EPYC, Intel Xeon).", "PBEsol relaxation of a bulk metal in the DFT code (1 atoms): 5 s on 8 vCPUs (AMD EPYC).", "PBEsol relaxation of a clean slab, 2 runs (64 atoms): 7 to 40 s each on 16 vCPUs (AMD EPYC).", "PBEsol single point of a clean slab, with the search for lower states, in the DFT code (64 atoms): 60 s on 16 vCPUs (AMD EPYC).", "PBEsol states of a free atom in the DFT code (1 atoms): 22 s on 8 vCPUs (AMD EPYC).", "PBEsol points that settle a minimum, and its search for lower states, in the DFT code, 2 runs (65 atoms): 83 to 237 s each on 16 vCPUs (AMD EPYC, Intel Xeon).", "PBEsol points that settle a saddle, and its search for lower states, in the DFT code (65 atoms): 139 s on 16 vCPUs (AMD EPYC).", "RPBE relaxation of a bulk metal in the DFT code (1 atoms): 6 s on 8 vCPUs (AMD EPYC).", "RPBE relaxation of a clean slab, 2 runs (64 atoms): 7 to 44 s each on 16 vCPUs (AMD EPYC).", "RPBE single point of a clean slab, with the search for lower states, in the DFT code (64 atoms): 57 s on 16 vCPUs (AMD EPYC).", "RPBE states of a free atom in the DFT code (1 atoms): 27 s on 8 vCPUs (AMD EPYC).", "RPBE points that settle a minimum, and its search for lower states, in the DFT code, 2 runs (65 atoms): 107 to 117 s each on 16 vCPUs (AMD EPYC).", "RPBE points that settle a saddle, and its search for lower states, in the DFT code (65 atoms): 323 s on 16 vCPUs (Intel Xeon)."]}